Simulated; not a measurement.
{"formula": "C6S4I4", "space_group": "P-1", "property": "electric field gradients and quadrupole couplings", "method": {"name": "r²SCAN+rVV10", "program": "dft", "known_error": "In our tests on 74 crystals, 83 quadrupole couplings of various elements lay typically 10% from the measured ones, and within 25% four times in five, though small ones can be far off."}, "notes": ["The gradients are for atoms at rest. Vzz is the tensor's principal value of largest size. A coupling is the size of eQVzz/h, for the isotope's tabulated quadrupole moment Q (Stone, IAEA, INDC(NDS)-0833, 2021). A site's number counts its element's sites in the structure's order.", "Spin–orbit coupling is left out, which can move the gradients at and beside I. In our tests it moved some heavy elements' by next to nothing, and Bi's in Bi₂Se₃ by over half."], "caution": "Some of these results are doubtful; see the notes after them.", "values": {"sites": {"C1": {"Vzz_1e21_V_per_m2": 2.53, "asymmetry": 0.35}, "C2": {"Vzz_1e21_V_per_m2": 1.98, "asymmetry": 0.17}, "C3": {"Vzz_1e21_V_per_m2": 2.01, "asymmetry": 0.09}, "C4": {"Vzz_1e21_V_per_m2": 2.58, "asymmetry": 0.38}, "C5": {"Vzz_1e21_V_per_m2": 1.97, "asymmetry": 0.07}, "C6": {"Vzz_1e21_V_per_m2": 2.0, "asymmetry": 0.15}, "S1": {"Vzz_1e21_V_per_m2": -21.7, "asymmetry": 0.88, "isotope": "33S", "quadrupole_coupling_size_MHz": 36.4, "highest_NQR_line_MHz": 20.4}, "S2": {"Vzz_1e21_V_per_m2": -23.0, "asymmetry": 0.85, "isotope": "33S", "quadrupole_coupling_size_MHz": 38.6, "highest_NQR_line_MHz": 21.5}, "S3": {"Vzz_1e21_V_per_m2": -22.9, "asymmetry": 0.86, "isotope": "33S", "quadrupole_coupling_size_MHz": 38.5, "highest_NQR_line_MHz": 21.5}, "S4": {"Vzz_1e21_V_per_m2": -22.4, "asymmetry": 0.86, "isotope": "33S", "quadrupole_coupling_size_MHz": 37.7, "highest_NQR_line_MHz": 21.0}, "I1": {"Vzz_1e21_V_per_m2": 126, "asymmetry": 0.04, "Vzz_axis": "towards a neighbouring C", "isotope": "127I", "quadrupole_coupling_size_MHz": 2098, "highest_NQR_line_MHz": 629}, "I2": {"Vzz_1e21_V_per_m2": 122, "asymmetry": 0.09, "Vzz_axis": "towards a neighbouring C", "isotope": "127I", "quadrupole_coupling_size_MHz": 2030, "highest_NQR_line_MHz": 608}, "I3": {"Vzz_1e21_V_per_m2": 123, "asymmetry": 0.04, "Vzz_axis": "towards a neighbouring C", "isotope": "127I", "quadrupole_coupling_size_MHz": 2048, "highest_NQR_line_MHz": 614}, "I4": {"Vzz_1e21_V_per_m2": 121, "asymmetry": 0.07, "Vzz_axis": "towards a neighbouring C", "isotope": "127I", "quadrupole_coupling_size_MHz": 2014, "highest_NQR_line_MHz": 604}}}, "structure": {"cell": {"a": 4.126, "b": 11.56, "c": 14.242, "alpha": 95.36, "beta": 92.31, "gamma": 96.37}, "sites": [["C", "2i", 0.01, 0.0413, 0.4693], ["C", "2i", 0.046, 0.7715, 0.6148], ["C", "2i", 0.0774, 0.1541, 0.3216], ["C", "2i", 0.0993, 0.5398, 0.0288], ["C", "2i", 0.4332, 0.6557, 0.1724], ["C", "2i", 0.455, 0.7274, 0.1035], ["S", "2i", 0.1163, 0.8195, 0.504], ["S", "2i", 0.161, 0.0192, 0.3562], ["S", "2i", 0.2156, 0.5177, 0.1456], ["S", "2i", 0.2619, 0.6756, 0.9943], ["I", "2i", 0.1653, 0.6049, 0.6325], ["I", "2i", 0.1788, 0.1845, 0.1841], ["I", "2i", 0.3027, 0.1043, 0.8872], ["I", "2i", 0.3566, 0.3041, 0.6912]], "relaxed_in": "r²SCAN+rVV10", "starting_structure": "a measured one from the Crystallography Open Database"}, "ground_state": {"method": "r²SCAN+rVV10", "program": "dft", "energy_above_hull_meV_per_atom": 459, "magnetic_order": "none"}, "notes_on_the_results": {"notes": ["By Löwdin's projections, I1's p orbital along the axis of Vzz holds 1.02 electrons, and the two across it 1.94 each on average; I2's p orbital along the axis of Vzz holds 1.04 electrons, and the two across it 1.92 each on average; I3's p orbital along the axis of Vzz holds 1.03 electrons, and the two across it 1.94 each on average. These counts move charge from anions to cations, so they compare only between sites with like neighbours, and to about 0.03 electron. In our tests such counts followed large changes of a gradient, but not always those of about 10%.", "Where the asymmetry is near 1, Vzz's sign and axis say little.", "The remaining notes are on the crystal's structure and ground state.", "In our tests on crystals of molecules, so narrow a gap in r²SCAN+rVV10 was typically 25 to 40% narrower than HSE06's, which may itself be too narrow."]}, "run_times": {"this_property": ["r²SCAN+rVV10 single point with electric field gradients (28 atoms, 64 k-points): 30 s on 16 vCPUs (AMD EPYC).", "r²SCAN+rVV10 single point (28 atoms, 64 k-points): 33 s on 16 vCPUs (AMD EPYC).", "Together these used 17 vCPU-minutes."]}}